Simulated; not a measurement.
{"formula": "ScVN2", "space_group": "P6_3/mmc", "property": "band gap under pressure", "method": {"name": "r²SCAN, from cells of slightly less and more volume with the shape and atoms relaxed, at 0 K", "program": "dft", "known_error": "In our tests of r²SCAN on nine mostly stiff crystals without moments, the gap's dE/d ln V was on average 1.0 eV from the measured one and its dE/dP 7 meV per GPa, though a soft crystal's error per GPa can be many times that."}, "caution": "The crystal's structure or ground state is in some doubt; see the notes after the results.", "values": {"gap_slope_with_pressure_meV_per_GPa": null, "gap_slope_with_log_volume_eV": null, "least_direct_gap_slope_with_log_volume_eV": null, "hydrostatic_bulk_modulus_GPa": 271}, "structure": {"cell": {"a": 2.96, "c": 10.203}, "sites": [["Sc", "2a", 0, 0, 0], ["V", "2c", "1/3", "2/3", 0.25], ["N", "4f", "1/3", "2/3", 0.6305]], "relaxed_in": "r²SCAN", "starting_structure": "a guess, made by putting other elements into another crystal's structure, and relaxing or resizing it with learned potentials"}, "ground_state": {"method": "r²SCAN", "program": "dft", "energy_above_hull_meV_per_atom": 70, "band_gap_eV": 0.05, "magnetic_order": "none"}, "notes_on_the_results": {"notes": ["With 1% less and more volume (steps of 0.01 in ln V), and the shape and atoms relaxed, the pressure changes by +2.77 and −2.65 GPa, which is a bulk modulus of 271 GPa. Each 1% of volume changes a by 0.35% and c by 0.30%.", "The r²SCAN gap falls under 0.05 eV, which counts as none, when squeezed, so no slope is given. From the squeezed cell to the stretched one, the conduction bands begin 0.042, 0.052 and 0.061 eV above the top of the valence bands.", "The remaining notes are on the crystal's structure and ground state.", "In r²SCAN, a gap as narrow as this crystal's is often half the real one, or less."]}, "run_times": {"this_property": ["r²SCAN relaxation in a fixed cell, 5 runs (8 atoms, 1,445 k-points): from 4 s (1 step) to 9 s (3 steps) on 16 vCPUs, summing to 31 s.", "r²SCAN single point with band energies, 2 runs (8 atoms, 676 k-points, bands at 226 k-points): 12 to 13 s each on 4 vCPUs (Intel Xeon).", "Together these used 9.9 vCPU-minutes."]}}